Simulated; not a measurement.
{"formula": "Mg3Zr4", "space_group": "P6_3/m", "property": "electric field gradients and quadrupole couplings", "method": {"name": "r²SCAN", "program": "dft", "known_error": "In our tests on 74 crystals, 83 quadrupole couplings of various elements lay typically 10% from the measured ones, and within 25% four times in five, though small ones can be far off."}, "notes": ["The gradients are for atoms at rest. Vzz is the tensor's principal value of largest size. A coupling is the size of eQVzz/h, for the isotope's tabulated quadrupole moment Q (Stone, IAEA, INDC(NDS)-0833, 2021). A site's number counts its element's sites in the structure's order."], "caution": "Some of these results are doubtful; see the notes after them.", "structure": {"cell": {"a": 8.562, "c": 5.006}, "sites": [["Mg", "6h", 0.0476, 0.2369, 0.25], ["Zr", "2c", "1/3", "2/3", 0.25], ["Zr", "6h", 0.4743, 0.3748, 0.25]], "relaxed_in": "r²SCAN", "starting_structure": "a calculated one from the Open Quantum Materials Database"}, "values": {"sites": {"Mg": {"Vzz_1e21_V_per_m2": -0.54, "asymmetry": 0.82, "Vzz_axis": "at right angles to c (towards a neighbouring Zr)", "isotope": "25Mg", "quadrupole_coupling_size_MHz": 2.58, "highest_NQR_line_MHz": 0.704}, "Zr1": {"Vzz_1e21_V_per_m2": 4.62, "asymmetry": 0.0, "isotope": "91Zr", "quadrupole_coupling_size_MHz": 19.7, "highest_NQR_line_MHz": 5.9}, "Zr2": {"Vzz_1e21_V_per_m2": -4.95, "asymmetry": 0.75, "isotope": "91Zr", "quadrupole_coupling_size_MHz": 21.1, "highest_NQR_line_MHz": 5.81}}}, "ground_state": {"method": "r²SCAN", "program": "dft", "energy_above_hull_meV_per_atom": 54, "magnetic_order": "none"}, "notes_on_the_results": {"notes": ["At Zr1 and Zr2, a coarser mesh of k-points may change the gradient by up to a quarter, or by 0.04 × 10²¹ V/m² where it is small.", "Where the asymmetry is near 1, Vzz's sign and axis say little.", "The remaining notes are on the crystal's structure and ground state.", "Another structure of this formula, one from Alexandria in space group I4/mmm, lies 49 meV per atom below the crystal."]}, "run_times": {"this_property": ["r²SCAN single point with electric field gradients, 2 runs (14 atoms): 12 s (832 k-points) and 18 s (360 k-points) on 16 vCPUs (Intel Xeon)."]}}